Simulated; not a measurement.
{"formula": "CaIrPdSn2", "space_group": "P4/nmm", "property": "orbital make-up of the electronic states", "method": {"name": "r²SCAN, with Löwdin's projections of the states", "program": "our DFT code", "known_error": "In our tests on 61 crystals, our DFT code and VASP agreed within 0.05 eV on a centre and 1 point on a share nine times in ten, but another choice of orbitals often changes a share by 10 to 60% of itself, and typically moves a centre by 0.1 eV, or by 0.3 for an early metal's d and 0.7 for a metal's p."}, "notes": ["Our DFT code projects the states on free atoms' orbitals, made orthogonal by Löwdin's method, and our own script averages over energy, so counts and shares are approximate.", "A shell's centre is the mean energy of the middle 80% of its filled states, over all its element's atoms, and its marks are the means around their 10% and 90% points. Its count includes its share of the bonds, so a formally empty shell has one too.", "Energies are from the Fermi level, and states are counted down to −12 eV, or −17 for Sn 5s and Sn 5p. A shell may have gaps between its marks, so its centre is a mean and needn't be a level. Weight in a distant band can pull a mark far out, and the centre too.", "Densities of states are of both spins, and are converged to about 5%, except beside narrow peaks and in dips. Those at the Fermi level are averaged over about 0.1 eV, so beside a steep edge they take in its tail.", "The rest of the states lies in shells that aren't named, such as most elements' outer s, or in no orbital, as between the atoms. Most metals' empty p shells aren't projected on, so their neighbours' counts and shares take in part of that weight.", "The empty d shell of Ca is projected on for the shares, and not for the counts.", "The d shell of Ca is wide enough to take in part of the neighbours' states, so its weight at the Fermi level can be too high.", "These states are calculated without spin–orbit coupling, which would split Ir 5d and Sn 5p."], "structure": {"origin_choice": 2, "cell": {"a": 4.602, "c": 10.412}, "sites": [["Ca", "2c", 0.25, 0.25, 0.2476], ["Ir", "2c", 0.25, 0.25, 0.6286], ["Pd", "2a", 0.75, 0.25, 0], ["Sn", "2b", 0.75, 0.25, 0.5], ["Sn", "2c", 0.25, 0.25, 0.8746]], "relaxed_in": "r²SCAN", "starting_structure": "a calculated one from the Open Quantum Materials Database"}, "values": {"filled_shells": {"Ir 5d": {"electrons_per_atom": 8.3, "centre_eV": -2.58, "lower_mark_eV": -4.5, "upper_mark_eV": -1.2}, "Pd 4d": {"electrons_per_atom": 9.4, "centre_eV": -3.31, "lower_mark_eV": -4.5, "upper_mark_eV": -2.1}, "Sn 5s": {"electrons_per_atom": 1.5, "centre_eV": -7.89, "lower_mark_eV": -9.7, "upper_mark_eV": -2.9}, "Sn 5p": {"electrons_per_atom": 2.9, "centre_eV": -3.27, "lower_mark_eV": -5.9, "upper_mark_eV": -0.6}}, "states_at_the_fermi_level_per_eV_per_atom": 0.5, "mean_states_per_eV_per_atom_in_ranges_from_the_fermi_level": {"−1.5 to 0 eV": 0.49, "−0.3 to 0 eV": 0.52, "0 to 0.3 eV": 0.51, "0 to 1.5 eV": 0.41}, "shares_at_the_fermi_level_percent": {"Sn 5p": 38, "Ir 5d": 21, "Ca 3d": 17, "Pd 4d": 10, "Sn 5s": 5, "the rest": 9}, "states_at_the_fermi_level_per_eV_per_atom_of_its_element": {"Ca 3d": 0.42, "Ir 5d": 0.52, "Pd 4d": 0.25, "Sn 5s": 0.058, "Sn 5p": 0.48}}, "ground_state": {"method": "r²SCAN", "program": "our DFT code", "energy_above_hull_meV_per_atom": 23, "magnetic_order": "none"}, "notes_on_the_results": {"notes": ["Within 1.5 eV of the Fermi level the density of states, per eV and atom and averaged over about 0.1 eV, is highest (0.57) at −0.80 eV. Within 1.5 eV of the Fermi level it is lowest (0.34) at the lower end of that range."]}, "run_times": {"this_property": ["Our DFT code, r²SCAN single point with density of states, 2 runs (10 atoms, 256 k-points, 1,372-point k-mesh for the density of states): 23 to 24 s each on 16 vCPUs (AMD EPYC).", "Of these, the runs added for the analysis of the shells (methods run: r²SCAN) used 6.4 vCPU-minutes.", "Of these, the runs added for the analysis of the Fermi level (methods run: r²SCAN) used 6.1 vCPU-minutes.", "A calculation may also rest on runs that weren't added for it."]}}